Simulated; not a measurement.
{"property": "core-level binding energies and their shifts (XPS)", "surface": "bare RuAl(110)", "species": "SF4 (sulfur tetrafluoride), after a reaction on the surface. It is split into FS (bonded to the surface's Ru), F (bonded to the surface's Al) and 2 × F (bonded to the surface's Al and Ru). Within the adsorbate 3 S–F bonds opened.", "structure_from": "r²SCAN+rVV10 in our DFT code relaxed it, after a search with a learned potential. That search was for the whole adsorbate and met this product on the way, so other products may lie lower, and the barrier to it wasn't calculated. In that functional it lies at -7.06 eV from the clean slab and the free adsorbate.", "series": ["Core levels of the products of the adsorption of fluorinating gases on bare RuAl(110), changing the gas", "Core levels of the products of the adsorption of compounds of S on bare RuAl(110), changing the ligands", "Core levels of the products of the adsorption of the compounds MF4 on bare RuAl(110), changing the central atom M", "Core levels of the products of the adsorption of SF4 on bare silicides and aluminides, changing the compound"], "slab": "The slab was cut from the bulk crystal, with 4 atomic layers. The lowest 2 are held at the bulk's places. Here its cell has 32 Ru, 32 Al, S and 4 F in all, on 1.00 nm², which makes 1.00 of the added species per nm².", "definition": "A binding energy is the energy that takes one electron out of that atom's core shell, with the other electrons relaxed and the nuclei held, as in the main line of an X-ray photoelectron spectrum (XPS). It counts from the Fermi level. For a shift from a gas, the clean face's work function is added. A shift is this line less the other, so that a positive one is a higher binding energy. Its initial-state part is the change in the depth of the shell's Kohn–Sham level without a hole, and its final-state part is the rest, which is negative where the hole is better screened. Satellites, multiplets and vibrations are left out.", "method": "Plane-wave PAW DFT in VASP 6.6.1, in r²SCAN, RPBE and PBEsol, all on that one structure, with a cutoff of 450 eV, real-space projectors, Gaussian smearing of 0.15 eV, a Γ-centred 3×3 mesh, and the Coulomb kernel cut off across the vacuum. The PAW files are Ru, Al_GW, S_GW and F. Each energy is the difference of two self-consistent total energies, with and without the hole (ΔSCF). The hole is spherical and has no spin, and the rest of the core is frozen. The runs have no spin. The electron goes to the Fermi level. Our own classical correction, for a charge and its mirror image with the calculated dipole, takes out the repulsion of the hole's periodic images. Charges are Bader's, from critic2, and count the hole's own. They're only a rough guide to a shift, since a hole makes its atom's basin swell, and the border between two atoms of one element moves easily. So a species' gain of Bader electrons overstates what the hole draws from the slab, most of all where its atom is bonded to the surface. A bond here is a distance within about 0.4 Å of the sum of two covalent radii.", "scale": "The calculation gives only differences, so each functional is made to match one measured line of each element, which no shift depends on: S 2p3/2 at 170.2 eV in H2S gas (as given by Jolly, 1980); F 1s at 694.31 eV in HF gas (as given by Beach, 1985); Ru 3d5/2 at 280 eV from the Fermi level in ruthenium (as given by the X-Ray Data Booklet); Al 2p3/2 at 72.7 eV from the Fermi level in aluminium (as given by Preobrajenski et al., 2021).", "known_errors": "Our lab check was on faces of metals, clean and with atoms or small molecules. r²SCAN missed 19 measured shifts of the substrate's own top atoms by 0.07 eV on average, or 20% of their mean size (RPBE by 0.06 eV and PBEsol by 0.06 eV), and by 0.1 at most, and had the right sign in 15 of the 15 of 0.2 eV or more. It missed 34 binding energies by 0.20 eV on average, or 0.05% (RPBE by 0.26 eV and PBEsol by 0.27 eV), and by 0.7 at most. In a change of those from one species or surface to another it missed by 0.29 eV, or 23% of the changes' mean size. That met our own marks. It had no case like this one, with such a species on this sort of substrate, so these values' errors may be larger. The scale of Ru and Al is set in a metallic crystal, and carries over to other materials less well. On such scales r²SCAN's binding energies of gases were off from measurements by -0.1 to +0.1 eV for Sn, -1.2 to -0.3 eV for Ti, -1.1 to -0.3 eV for Cr, +0.3 to +0.4 eV for Fe and +0.2 to +0.9 eV for Co (at most 0.3%), and no other element was tested. A distance between such a line and another element's has that error too, and shifts between like compounds should be surer. On the molecules by which we chose the PAW files, r²SCAN's shifts differed on average from those of all-electron PySCF, whose whole core relaxes, by 0.29 eV for S (6%; 6 molecules; 0.05 eV in the final-state part alone), 0.03 eV for F (3%; 8 molecules; 0.01 eV in the final-state part alone), 0.34 eV for Ru (5%; 3 molecules; 0.07 eV in the final-state part alone) and 0.15 eV for Al (6%; 6 molecules; 0.09 eV in the final-state part alone). In tests on Al, Cu or Ru, a line moved by 0.02 eV on average and 0.07 at most with the holes twice as far apart, at the same coverage (6 holes, in PBEsol); by 0.01 eV on average and 0.02 at most with a finer k-mesh (6 holes, in PBEsol); by 0.04 eV on average and 0.14 at most with a cutoff of 600 eV and exact projectors (6 holes, in r²SCAN). At the top of a tall species the holes' distance moved one by 0.11 eV. No thicker slab of a metal was tested. No shift of a surface species from a free molecule was checked against measurements, and such a one also has the error of the face's vacuum level. The lines are for this coverage, and include the field of the species in the other cells. In three PBEsol tests outside metals, a quarter of the coverage moved a line by 0.14 to 0.37 eV, or 14 to 27% of the species' change to the vacuum level. A line also depends on its structure: bonds 0.02 Å shorter moved one molecule's Hf 4f by 0.22 eV.", "substrate": {"about": "Its own lines are of a hole in a supercell of 128 atoms of the bulk crystal, at the slab's calculated lattice. The scales' crystals have lattices of their own, so even a pure metal's line can differ a little from the one that sets its scale.", "binding_energy_eV": {"Ru 3d5/2": {"r²SCAN": 278.67, "RPBE": 278.71, "PBEsol": 278.68}, "Al 2p3/2": {"r²SCAN": 71.62, "RPBE": 71.71, "PBEsol": 71.67}}, "clean_face's_work_function_eV": {"r²SCAN": 4.75, "RPBE": 4.58, "PBEsol": 4.8}, "work_function_with_the_species_in_r²SCAN_eV": 5.53}, "lines": [{"line": "S 2p3/2", "atom": "S1", "which_is": "S in FS, bonded to F, and to 2 Ru of the surface", "atoms_like_it_with_itself": 1, "bond_lengths_ang": {"F": [1.68], "surface Ru": [2.23, 2.27]}, "height_over_the_clean_face's_outermost_heavy_atom_ang": 1.8, "binding_energy_eV": {"r²SCAN": 163.0, "RPBE": 163.03, "PBEsol": 163.1}, "shifts": [{"from": "free SF4's S bonded to 4 F", "eV": {"r²SCAN": -9.66, "RPBE": -9.39, "PBEsol": -9.15}, "initial-state_part_in_r²SCAN_eV": -4.92, "final-state_part_in_r²SCAN_eV": -4.74}], "in_r²SCAN": {"bader_charge_without_and_with_the_hole_e": [0.14, -0.04], "species'_gain_of_bader_electrons_with_the_hole": 1.05, "correction_for_the_hole's_images_already_included_eV": 0.0}}, {"line": "F 1s", "atom": "F2", "which_is": "F, bonded to Al and 2 Ru of the surface", "atoms_like_it_with_itself": 1, "bond_lengths_ang": {"surface Al": [1.77], "surface Ru": [2.29, 2.39]}, "height_over_the_clean_face's_outermost_heavy_atom_ang": 1.4, "binding_energy_eV": {"r²SCAN": 684.22, "RPBE": 684.17, "PBEsol": 684.31}, "shifts": [{"from": "free SF4's F bonded to S (the mean of 4 such atoms, at 693.94 eV in r²SCAN, which lie from 692.80 to 695.08)", "eV": {"r²SCAN": -4.97, "RPBE": -4.95, "PBEsol": -4.78}, "initial-state_part_in_r²SCAN_eV": -1.54, "final-state_part_in_r²SCAN_eV": -3.43}], "in_r²SCAN": {"bader_charge_without_and_with_the_hole_e": [-0.8, -0.09], "species'_gain_of_bader_electrons_with_the_hole": 0.38, "correction_for_the_hole's_images_already_included_eV": -0.01}}, {"line": "F 1s", "atom": "F3", "which_is": "F, bonded to Al and Ru of the surface", "atoms_like_it_with_itself": 1, "bond_lengths_ang": {"surface Al": [1.77], "surface Ru": [2.32]}, "height_over_the_clean_face's_outermost_heavy_atom_ang": 1.4, "binding_energy_eV": {"r²SCAN": 684.16, "RPBE": 684.11, "PBEsol": 684.23}, "shifts": [{"from": "free SF4's F bonded to S (the mean of 4 such atoms, at 693.94 eV in r²SCAN, which lie from 692.80 to 695.08)", "eV": {"r²SCAN": -5.03, "RPBE": -5.02, "PBEsol": -4.86}, "initial-state_part_in_r²SCAN_eV": -1.58, "final-state_part_in_r²SCAN_eV": -3.45}], "in_r²SCAN": {"bader_charge_without_and_with_the_hole_e": [-0.82, -0.1], "species'_gain_of_bader_electrons_with_the_hole": 0.4, "correction_for_the_hole's_images_already_included_eV": -0.01}}, {"line": "F 1s", "atom": "F4", "which_is": "F, bonded to Al of the surface", "atoms_like_it_with_itself": 1, "bond_lengths_ang": {"surface Al": [1.75]}, "height_over_the_clean_face's_outermost_heavy_atom_ang": 1.5, "binding_energy_eV": {"r²SCAN": 684.02, "RPBE": 683.97, "PBEsol": 684.07}, "shifts": [{"from": "free SF4's F bonded to S (the mean of 4 such atoms, at 693.94 eV in r²SCAN, which lie from 692.80 to 695.08)", "eV": {"r²SCAN": -5.17, "RPBE": -5.16, "PBEsol": -5.01}, "initial-state_part_in_r²SCAN_eV": -1.78, "final-state_part_in_r²SCAN_eV": -3.39}], "in_r²SCAN": {"bader_charge_without_and_with_the_hole_e": [-0.83, -0.11], "species'_gain_of_bader_electrons_with_the_hole": 0.36, "correction_for_the_hole's_images_already_included_eV": -0.01}}, {"line": "F 1s", "atom": "F5", "which_is": "F in FS, bonded to S", "atoms_like_it_with_itself": 1, "bond_lengths_ang": {"S": [1.68]}, "height_over_the_clean_face's_outermost_heavy_atom_ang": 2.9, "binding_energy_eV": {"r²SCAN": 683.55, "RPBE": 683.59, "PBEsol": 683.69}, "shifts": [{"from": "free SF4's F bonded to S (the mean of 4 such atoms, at 693.94 eV in r²SCAN, which lie from 692.80 to 695.08)", "eV": {"r²SCAN": -5.65, "RPBE": -5.53, "PBEsol": -5.4}, "initial-state_part_in_r²SCAN_eV": -1.76, "final-state_part_in_r²SCAN_eV": -3.89}], "in_r²SCAN": {"bader_charge_without_and_with_the_hole_e": [-0.63, 0.0], "species'_gain_of_bader_electrons_with_the_hole": 0.86, "correction_for_the_hole's_images_already_included_eV": -0.04}}, {"line": "Ru 3d5/2", "atom": "Ru6", "which_is": "surface Ru bonded to 6 Al and 4 Ru, and to F of the species", "atoms_like_it_with_itself": 3, "bond_lengths_ang": {"Al": [2.47, 2.53, 2.56, 2.59, 2.6, 2.7], "Ru": [2.75, 2.88, 3.02, 3.16], "species F": [2.39]}, "height_over_the_clean_face's_outermost_heavy_atom_ang": 0.0, "binding_energy_eV": {"r²SCAN": 278.47, "RPBE": 278.52, "PBEsol": 278.51}, "shifts": [{"from": "the substrate's own line", "eV": {"r²SCAN": -0.19, "RPBE": -0.19, "PBEsol": -0.17}, "initial-state_part_in_r²SCAN_eV": -0.06, "final-state_part_in_r²SCAN_eV": -0.13}], "in_r²SCAN": {"bader_charge_without_and_with_the_hole_e": [-1.51, -1.39], "range_of_the_like_atoms'_initial-state_shifts_from_this_one_eV": [-0.02, 0.03], "correction_for_the_hole's_images_already_included_eV": 0.0}}, {"line": "Al 2p3/2", "atom": "Al7", "which_is": "surface Al bonded to 6 Ru and 3 Al, and to F of the species", "atoms_like_it_with_itself": 3, "bond_lengths_ang": {"Ru": [2.47, 2.53, 2.55, 2.56, 2.63, 2.7], "Al": [2.9, 2.93, 2.99], "species F": [1.77]}, "height_over_the_clean_face's_outermost_heavy_atom_ang": 0.0, "binding_energy_eV": {"r²SCAN": 72.61, "RPBE": 72.64, "PBEsol": 72.58}, "shifts": [{"from": "the substrate's own line", "eV": {"r²SCAN": 0.99, "RPBE": 0.94, "PBEsol": 0.91}, "initial-state_part_in_r²SCAN_eV": 0.86, "final-state_part_in_r²SCAN_eV": 0.13}], "in_r²SCAN": {"bader_charge_without_and_with_the_hole_e": [2.12, 1.04], "range_of_the_like_atoms'_initial-state_shifts_from_this_one_eV": [-0.32, 0.01], "correction_for_the_hole's_images_already_included_eV": 0.0}}, {"line": "Ru 3d5/2", "atom": "Ru8", "which_is": "surface Ru bonded to 6 Al and 4 Ru, and to S of the species", "atoms_like_it_with_itself": 2, "bond_lengths_ang": {"Al": [2.47, 2.59, 2.64, 2.69, 2.7, 2.81], "Ru": [2.76, 3.0, 3.09, 3.09], "species S": [2.27]}, "height_over_the_clean_face's_outermost_heavy_atom_ang": 0.2, "binding_energy_eV": {"r²SCAN": 279.08, "RPBE": 279.09, "PBEsol": 279.07}, "shifts": [{"from": "the substrate's own line", "eV": {"r²SCAN": 0.42, "RPBE": 0.38, "PBEsol": 0.39}, "initial-state_part_in_r²SCAN_eV": 0.48, "final-state_part_in_r²SCAN_eV": -0.06}], "in_r²SCAN": {"bader_charge_without_and_with_the_hole_e": [-1.12, -1.1], "correction_for_the_hole's_images_already_included_eV": 0.0}}], "agreement_of_the_functionals": {"shifts_whose_sign_they_agree_on": 8, "shifts_whose_sign_they_disagree_on": 0, "their_mean_span": "0.18 eV, or 4% of the shifts' mean size"}, "clean_face's_top_atoms'_binding_energies_in_r²SCAN_eV": ["Ru bonded to 6 Al and 4 Ru, 0.0 Å deep: 278.53", "Al bonded to 6 Ru and 4 Al, 0.0 Å deep: 71.71", "Al bonded to 8 Ru and 6 Al, 2.1 Å deep: 71.68", "Ru bonded to 8 Al and 6 Ru, 2.1 Å deep: 278.81"], "structure": {"about": "In Å, with z along the outward normal. The atoms with lines are numbered, and the rest of the species and the slab's nearest atoms follow.", "cell_ang": [[11.907, 0.0, 0.0], [-5.954, 8.42, 0.0], [0.0, 0.0, 20.0]], "atoms": ["S1 0.00 0.00 0.00", "F2 0.01 3.17 -0.34", "F3 0.21 -2.93 -0.32", "F4 3.00 -1.30 -0.27", "F5 -0.06 1.19 1.18", "Ru6 1.44 4.43 -1.79", "Al7 0.07 2.10 -1.75", "Ru8 1.59 0.16 -1.61", "Al 3.03 -2.24 -1.74", "Al 0.03 -1.96 -1.80", "Ru -1.50 0.09 -1.65", "Ru -1.31 4.34 -1.81", "Ru 1.44 -4.25 -1.78", "Al 3.05 6.30 -1.78", "Ru 4.34 0.14 -1.79", "Ru -1.36 -4.22 -1.78", "Ru 1.51 2.19 -3.82", "Al 0.06 4.33 -3.91", "Ru -1.42 2.19 -3.83", "Al 0.04 6.57 -1.80", "Al 3.02 4.30 -3.84", "Al 2.99 2.33 -1.79", "Al 0.06 0.08 -3.82", "Al 3.02 0.10 -3.90", "Ru 1.54 6.42 -3.87", "Al 3.03 -6.15 -1.78", "Ru 1.53 -2.02 -3.79"]}, "run_times": ["the ground state of a slab in VASP, in PBEsol and then RPBE and then r²SCAN (69 atoms): 902 s on 16 vCPUs (Intel Xeon).", "a core hole of a slab in VASP, in PBEsol and then RPBE and then r²SCAN, 8 runs (69 atoms): 670 to 1,191 s each on 16 vCPUs (AMD EPYC, Intel Xeon)."]}